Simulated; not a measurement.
{"formula": "ZnMnSnF6", "space_group": "P-31c", "property": "surface energy and band edges", "of": {"face": "(1 0 -1 2)", "termination": "2 F, with F at 0.24 Å beneath it as cut"}, "method": {"name": "r²SCAN+U (U = 1.7 eV on Mn) on a slab, with HSE06 for the band edges that are marked so", "program": "dft", "known_error": "Magnets with a gap are untested, and on ten faces of other crystals ionisation energies were on average 0.8 eV too low in r²SCAN and 0.4 eV off in HSE06, and up to 1.7 and 1.1 too low. No slab in those tests had a U."}, "notes": ["The slab was started in the crystal's magnetic order, and no other was tried at the face.", "The moments are sizes, for each element's outermost atoms, however deep those lie. Each is within a sphere whose radius is about 0.4 of its atom's shortest bond, so a change in that bond at the face changes the value by that alone.", "The cut breaks 5.3 Sn–F (2.42 Å), 2.6 Mn–F (2.12 Å) and 2.6 Zn–F (2.04 Å) bonds per nm², for the two new faces together.", "With a U, the d or f electrons at a face may have several states, and no other was sought.", "The slab is bare and stoichiometric. A learned potential (PET-OMat) chose its cut and starting positions, from which r²SCAN+U relaxed it, with its middle held. A reconstruction may have been missed.", "The values leave out spin–orbit coupling.", "The remaining notes are on the crystal's structure and ground state.", "In our tests on five chlorides and bromides, the gap in r²SCAN with a U was up to 1.5 eV too narrow. We have tested no fluoride, whose gap may be several eV too narrow.", "r²SCAN+U can choose the wrong magnetic order, or give one to a crystal that really has none."], "caution": "Some of these results are doubtful; see the notes after them.", "structure": {"cell": {"a": 5.462, "c": 10.104}, "sites": [["Zn", "2c", "1/3", "2/3", 0.25], ["Mn", "2d", "2/3", "1/3", 0.25], ["Sn", "2b", 0, 0, 0], ["F", "12i", 0.0118, 0.3645, 0.1401]], "relaxed_in": "r²SCAN+U (U = 1.7 eV on Mn)", "starting_structure": "a calculated one from the Alexandria database", "slab": {"atoms": 90, "thickness_A": 17.3, "surface_cell": {"a": 5.46, "b": 13.84, "gamma": 90.0}}}, "values": {"surface_energy_J_per_m2": 0.27, "ionisation_energy_eV": 6.02, "electron_affinity_eV": 2.9, "ionisation_energy_hse06_eV": 6.56, "electron_affinity_hse06_eV": 2.46, "gap_at_face_eV": 3.12, "tensile_surface_stress_averaged_over_directions_N_per_m": 0.2, "outer_atoms_move_out_from_slab_middle_A": {"F": -0.19}, "moment_within_spheres_of_topmost_atoms_μB": {"Mn": 4.11}, "their_moment_within_spheres_in_the_crystal_μB": {"Mn": 4.27}}, "ground_state": {"method": "r²SCAN+U", "program": "dft", "energy_above_hull_meV_per_atom": 60, "magnetic_order": "ferromagnetic", "kind_of_order_is_decided_in_this_method": false}, "notes_on_the_results": {"notes": ["The surface stress isn't converged with thickness: a thinner slab gives 0.0 N/m.", "The remaining notes are on the crystal's structure and ground state.", "The magnetic order is undecided, since the lowest states are too close to rank with confidence.", "The gap depends on the order: in r²SCAN+U and on the same k-points, another state, with opposed spins and no net moment, has a gap that is 0.27 eV wider."]}, "run_times": {"this_property": ["The learned potential PET-OMat, first guess at the structure, which DFT may not use (18 atoms): 8 s on 4 vCPUs (AMD EPYC).", "The learned potential PET-OMat, screening and relaxations of candidate slabs, 4 runs: from 75 s (at most 96 atoms, 1 face) to 6.6 min (at most 96 atoms, 12 faces) on 16 vCPUs, summing to 13 min.", "r²SCAN+U relaxation in a fixed cell, 6 runs (6 k-points, spin-polarised, cell with vacuum): from 45 s (54 atoms, 7 steps) to 2.4 min (72 atoms, 16 steps) on 16 vCPUs (AMD EPYC), summing to 11 min.", "r²SCAN+U single point, 9 runs (spin-polarised): from 18 s (36 atoms, 36 k-points) to 1.8 min (90 atoms, 8 k-points, cell with vacuum) on 16 vCPUs (AMD EPYC), summing to 6.6 min.", "r²SCAN+U single point, 2 runs (18 atoms, spin-polarised): 29 s (48 k-points) and 31 s (56 k-points) on 4 vCPUs (AMD EPYC).", "r²SCAN+U single point with band energies, 2 runs (90 atoms, 8 k-points, bands at 22 k-points, spin-polarised, cell with vacuum): 2.2 to 3.2 min each on 16 vCPUs (AMD EPYC).", "r²SCAN+U single point with band energies (18 atoms, 32 k-points, bands at 1 k-point, spin-polarised): 8 s on 4 vCPUs (AMD EPYC).", "HSE06 single point with band energies (18 atoms, 32 k-points, bands at 1 k-point, spin-polarised): 56 s on 16 vCPUs (AMD EPYC).", "HSE06 single point, 2 runs (54 atoms, spin-polarised, cell with vacuum): 2.6 min (3 k-points) and 4.4 min (6 k-points) on 16 vCPUs (AMD EPYC).", "Together these used 12 vCPU-hours.", "These runs were for 4 cuts of its faces together."]}}